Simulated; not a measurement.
{"material": "Rh(111) on ZnGa₂O₄(001) (spinel structure)", "family": "metal films on oxides and halides", "design": {"metal": "Rh(111)", "substrate": "ZnGa2O4(001)"}, "interface": "Rh(111) on ZnGa₂O₄(001) (spinel structure)", "metal_structure": "fcc", "model": "A clean film on a clean face, at 0 K. It is strained to a common cell with at least six of its atoms to a layer, and never to a smaller one or a multiple of that, even where the two lattices match, so it usually meets the face at many different sites. The work of adhesion is the work to part them, or twice the metal's surface energy if that is less. The contact angle follows from it by the Young–Dupré equation.", "method": "r²SCAN+rVV10 with PAW at 450 eV, in the DFT code. The learned potential PET-MAD searched for the face's reconstruction and the film's placing, and DFT relaxed the lowest that it found, with the ceramic's lower half held and the film's outer layers rigid. There is no dipole correction. Each material's crystal and surface energy, and an insulator's band edges, were calculated once beforehand, and aren't among this design's timed runs.", "check_against_measurements": {"summary": "The work of adhesion was compared with published wetting, mostly read at second hand (Harding 1970, Ogino 1973, Li 1992, Gladkikh 2015, and others). Nearly all is of liquid drops, whose works were divided by 0.78, the median ratio of the liquids' measured tensions to the calculated surface energies. On 46 pairs, changes were 0.73 J/m² off, against 0.84 for predicting none, but changes of substrate alone were no better than predicting none, and Fe, Co and Ni on silica came out about 1 J/m² too low. So the least change is supported only for a change of metal. A single contact angle, fitted to all pairs, does better, at 0.60. Pairs that reacted in the laboratory were left out, though some are allowed here, such as Ti on MgO. The angle was not scored, and the height and the barrier are unchecked. Three pairs that were found later, on Y₂O₃ and BaTiO₃, were missed by 0.4 to 0.6 J/m², and leave those figures nearly as they are. Only 16 of the listed crystals were compared, so the rest are unchecked, as are films of Sb, Bi and compounds.", "properties": {"work of adhesion": {"bar": "missed, with an error in a change of 0.73 J/m² where at most 0.45 was allowed, and 73% of signs right where 80% were needed", "least_change_taken_as_resolved": "0.8 J/m²"}}, "failed": {"a work of adhesion's change between two substrates": "an error in a change of 0.68 J/m², against a bar of 0.45 and 0.60 for predicting no change"}}, "warnings": ["This face is polar, so half of its outermost plane was moved to the slab's other side. A real one may be compensated otherwise."], "caution": "Some of these results are doubtful; see the notes after them.", "work_of_adhesion_J_per_m2": 1.37, "work_to_part_J_per_m2": 1.37, "work_to_part_before_sides_relax_J_per_m2": 2.13, "work_to_part_by_PET_MAD_J_per_m2": 0.99, "given_back_as_sides_relax_J_per_m2": {"film": 0.31, "ceramic": 0.45}, "contact_angle_degrees": 119, "metal_surface_energy_J_per_m2": 2.67, "ceramic_surface_energy_mean_of_both_faces_J_per_m2": 1.59, "first_layer_above_highest_ceramic_atom_angstrom": 1.74, "first_layer_to_nearest_ceramic_atom": {"Rh–Zn": {"least_angstrom": 2.42, "mean_angstrom": 3.48, "film_atoms": 23, "film_atoms_near_the_least": 5, "near_means_within_angstrom": 0.35}, "Rh–O": {"least_angstrom": 2.14, "mean_angstrom": 2.73, "film_atoms": 23, "film_atoms_near_the_least": 8, "near_means_within_angstrom": 0.35}, "Rh–Ga": {"least_angstrom": 2.62, "mean_angstrom": 3.11, "film_atoms": 23, "film_atoms_near_the_least": 11, "near_means_within_angstrom": 0.35}}, "in_the_top_angstrom_of_a_cell_of_the_bare_face": "1 Zn, 8 O and 4 Ga", "area_angstrom2": 138.0, "film_principal_strains": [0.0281, -0.0608], "angle_as_laid_between_film_shortest_in_plane_bond_and_face_shortest_repeat_degrees": 8.1, "k_mesh": [2, 2, 1], "electron_barrier_with_HSE06_edges_eV": 1.38, "ceramic_HSE06_gap_on_its_mesh_eV": 4.47, "barrier_range_over_the_middle_atoms_eV": 0.66, "barrier_definition": "The bulk's HSE06 conduction edge, lined up on the electrostatic potential at the slab's middle atoms, less the slab's r²SCAN+rVV10 Fermi level. The range is the span of those atoms' line-ups. That span is between single sites of a thin, relaxed slab, and isn't the mean's error. In 173 test designs the innermost atoms alone moved the mean by at most about 0.25 eV.", "bulk_HSE06_and_r2SCAN_edges_seconds_on_16_CPUs": 36, "structure_relaxed_by_PET_MAD": {"cell_angstrom": [[0.0, 11.747, 0.0], [-11.747, 0.0, 0.0], [0.0, 0.0, 26.817]], "elements": ["Zn", "Zn", "O", "O", "O", "O", "O", "O", "O", "O", "Ga", "Ga", "Ga", "Ga", "Ga", "Ga", "Ga", "Ga", "O", "O", "O", "O", "O", "O", "O", "O", "Zn", "Zn", "Zn", "Zn", "O", "O", "O", "O", "O", "O", "O", "O", "Ga", "Ga", "Ga", "Ga", "Ga", "Ga", "Ga", "Ga", "O", "O", "O", "O", "O", "O", "O", "O", "Zn", "Zn", "Zn", "Zn", "O", "O", "O", "O", "O", "O", "O", "O", "Ga", "Ga", "Ga", "Ga", "Ga", "Ga", "Ga", "Ga", "O", "O", "O", "O", "O", "O", "O", "O", "Zn", "Zn", "Zn", "Zn", "O", "O", "O", "O", "O", "O", "O", "O", "Ga", "Ga", "Ga", "Ga", "Ga", "Ga", "Ga", "Ga", "O", "O", "O", "O", "O", "O", "O", "O", "Zn", "Zn", "Rh", "Rh", "Rh", "Rh", "Rh", "Rh", "Rh", "Rh", "Rh", "Rh", "Rh", "Rh", "Rh", "Rh", "Rh", "Rh", "Rh", "Rh", "Rh", "Rh", "Rh", "Rh", "Rh", "Rh", "Rh", "Rh", "Rh", "Rh", "Rh", "Rh", "Rh", "Rh", "Rh", "Rh", "Rh", "Rh", "Rh", "Rh", "Rh", "Rh", "Rh", "Rh", "Rh", "Rh", "Rh", "Rh", "Rh", "Rh", "Rh", "Rh", "Rh", "Rh", "Rh", "Rh", "Rh", "Rh", "Rh", "Rh", "Rh", "Rh", "Rh", "Rh", "Rh", "Rh", "Rh", "Rh", "Rh", "Rh", "Rh", "Rh", "Rh", "Rh", "Rh", "Rh", "Rh", "Rh", "Rh", "Rh", "Rh", "Rh", "Rh", "Rh", "Rh", "Rh", "Rh", "Rh", "Rh", "Rh", "Rh", "Rh", "Rh", "Rh"], "positions_angstrom": [[-8.845, 7.26, 5.5], [-2.971, 1.386, 5.5], [-0.075, 11.529, 5.812], [-5.949, 5.655, 5.812], [-11.687, 5.662, 5.837], [-5.813, 11.536, 5.837], [-11.698, 8.982, 5.816], [-5.825, 3.109, 5.816], [-0.064, 3.116, 5.792], [-5.938, 8.99, 5.792], [-7.298, 4.307, 5.978], [-1.425, 10.181, 5.978], [-1.386, 4.456, 6.042], [-7.26, 10.33, 6.042], [-10.335, 4.307, 5.982], [-4.461, 10.18, 5.982], [-4.499, 4.455, 6.044], [-10.373, 10.328, 6.044], [-8.822, 5.505, 5.52], [-2.948, 11.378, 5.52], [-2.939, 5.584, 6.001], [-8.812, 11.458, 6.001], [-8.811, 3.104, 6.032], [-2.938, 8.978, 6.032], [-2.947, 3.091, 5.965], [-8.821, 8.965, 5.965], [-0.017, 7.323, 6.826], [-5.89, 1.45, 6.826], [-0.024, 1.449, 6.78], [-5.898, 7.323, 6.78], [-10.124, 4.416, 7.949], [-4.25, 10.29, 7.949], [-4.261, 4.379, 7.982], [-10.135, 10.252, 7.982], [-7.507, 4.427, 7.955], [-1.633, 10.301, 7.955], [-1.622, 4.367, 7.987], [-7.496, 10.241, 7.987], [-8.805, 2.901, 7.93], [-2.932, 8.774, 7.93], [-2.947, 2.924, 8.084], [-8.82, 8.798, 8.084], [-2.933, 5.865, 7.937], [-8.807, 11.738, 7.937], [-8.821, 5.813, 8.22], [-2.947, 11.686, 8.22], [-1.61, 7.318, 8.068], [-7.484, 1.445, 8.068], [-7.514, 7.297, 8.084], [-1.64, 1.424, 8.084], [-4.289, 7.318, 7.998], [-10.163, 1.445, 7.998], [-10.119, 7.296, 8.074], [-4.246, 1.422, 8.074], [0.0, 10.279, 9.057], [-5.874, 4.405, 9.057], [0.0, 4.405, 9.057], [-5.874, 10.279, 9.057], [-2.945, 8.661, 9.951], [-8.846, 2.796, 9.976], [-8.804, 8.646, 10.082], [-2.958, 2.785, 10.042], [-2.959, 5.994, 9.97], [-8.814, 0.124, 9.989], [-8.834, 6.011, 10.143], [-2.944, 0.14, 10.108], [-10.318, 1.459, 9.963], [-4.439, 7.315, 9.974], [-10.283, 7.342, 10.157], [-4.42, 1.481, 10.107], [-1.461, 7.334, 10.012], [-7.346, 1.454, 10.004], [-1.479, 1.472, 10.107], [-7.347, 7.345, 10.154], [0.046, 8.666, 10.205], [-5.872, 2.79, 10.187], [-11.8, 2.811, 10.189], [-5.896, 8.669, 10.206], [0.025, 6.001, 10.23], [-5.836, 0.124, 10.188], [-11.786, 0.14, 10.18], [-5.935, 5.995, 10.232], [-8.883, 4.344, 11.244], [-2.834, 10.218, 11.146], [-3.033, 4.418, 11.148], [-8.762, 10.289, 11.216], [-1.333, 7.373, 11.977], [-7.174, 1.422, 11.978], [-1.365, 1.462, 12.127], [-7.145, 7.372, 12.266], [-10.486, 1.497, 11.956], [-4.554, 7.301, 11.963], [-10.483, 7.33, 12.287], [-4.537, 1.465, 12.133], [-11.796, 5.868, 12.214], [-5.81, 11.713, 12.149], [-0.006, 11.71, 12.174], [-5.928, 5.807, 12.235], [-11.699, 8.873, 12.196], [-5.912, 2.948, 12.176], [-0.075, 2.957, 12.168], [-5.821, 8.819, 12.191], [-10.548, 4.38, 12.383], [-4.454, 10.268, 12.287], [-10.385, 10.326, 12.304], [-4.594, 4.343, 12.354], [-1.268, 10.278, 12.282], [-7.242, 4.353, 12.287], [-1.411, 4.418, 12.298], [-7.079, 10.296, 12.353], [-2.949, 7.396, 12.939], [-8.845, 1.401, 12.848], [-8.45, 5.071, 14.709], [-10.043, 7.173, 14.458], [-12.641, 6.662, 14.767], [-15.16, 5.991, 14.917], [-5.924, 5.567, 14.856], [-9.054, 9.671, 14.762], [-11.626, 9.196, 14.839], [-14.134, 8.762, 14.926], [-16.655, 8.092, 14.731], [-7.493, 7.576, 14.408], [-10.586, 11.764, 14.733], [-13.246, 11.317, 14.794], [-15.722, 10.614, 14.289], [-6.504, 10.151, 14.643], [-9.584, 14.293, 14.907], [-12.26, 13.766, 14.808], [-14.662, 13.196, 13.636], [-17.053, 12.761, 14.75], [-7.979, 12.211, 14.921], [-10.989, 4.634, 14.638], [-13.558, 4.148, 14.347], [-16.081, 15.294, 14.549], [-6.958, 14.756, 14.758], [-7.075, 4.567, 16.994], [-8.597, 6.634, 16.759], [-11.153, 6.097, 16.87], [-13.7, 5.558, 16.974], [-16.261, 5.02, 17.031], [-7.591, 9.119, 16.863], [-10.138, 8.637, 16.945], [-12.68, 8.15, 17.004], [-15.239, 7.627, 17.003], [-6.043, 7.113, 16.96], [-9.103, 11.178, 16.993], [-11.664, 10.715, 16.967], [-14.235, 10.215, 17.027], [-16.782, 9.682, 16.818], [-8.088, 13.767, 16.994], [-10.678, 13.21, 16.958], [-13.24, 12.716, 17.001], [-15.732, 12.228, 16.877], [-6.518, 11.724, 16.977], [-9.6, 4.106, 16.978], [-12.149, 15.313, 16.915], [-14.675, 14.765, 16.66], [-17.24, 14.29, 16.916], [-5.648, 4.044, 19.13], [-7.18, 6.087, 19.13], [-9.734, 5.577, 19.13], [-12.287, 5.066, 19.13], [-14.841, 4.555, 19.13], [-6.158, 8.641, 19.13], [-8.712, 8.13, 19.13], [-11.266, 7.62, 19.13], [-13.82, 7.109, 19.13], [-16.373, 6.598, 19.13], [-7.691, 10.684, 19.13], [-10.244, 10.173, 19.13], [-12.798, 9.663, 19.13], [-15.352, 9.152, 19.13], [-6.669, 13.238, 19.13], [-9.223, 12.727, 19.13], [-11.777, 12.216, 19.13], [-14.33, 11.706, 19.13], [-16.884, 11.195, 19.13], [-8.201, 15.281, 19.13], [-10.755, 14.77, 19.13], [-13.309, 14.259, 19.13], [-15.863, 13.749, 19.13], [-8.372, 5.066, 21.317], [-9.904, 7.109, 21.317], [-12.458, 6.598, 21.317], [-15.011, 6.088, 21.317], [-5.818, 5.577, 21.317], [-8.882, 9.663, 21.317], [-11.436, 9.152, 21.317], [-13.99, 8.641, 21.317], [-16.544, 8.13, 21.317], [-7.35, 7.62, 21.317], [-10.415, 11.706, 21.317], [-12.968, 11.195, 21.317], [-15.522, 10.684, 21.317], [-6.329, 10.174, 21.317], [-9.393, 14.26, 21.317], [-11.947, 13.749, 21.317], [-14.501, 13.238, 21.317], [-17.054, 12.727, 21.317], [-7.861, 12.216, 21.317], [-10.925, 4.555, 21.317], [-13.479, 4.044, 21.317], [-16.033, 15.281, 21.317], [-6.839, 14.77, 21.317]]}, "structure_relaxed_by_DFT": {"cell_angstrom": [[0.0, 11.747, 0.0], [-11.747, 0.0, 0.0], [0.0, 0.0, 26.817]], "elements": ["Zn", "Zn", "O", "O", "O", "O", "O", "O", "O", "O", "Ga", "Ga", "Ga", "Ga", "Ga", "Ga", "Ga", "Ga", "O", "O", "O", "O", "O", "O", "O", "O", "Zn", "Zn", "Zn", "Zn", "O", "O", "O", "O", "O", "O", "O", "O", "Ga", "Ga", "Ga", "Ga", "Ga", "Ga", "Ga", "Ga", "O", "O", "O", "O", "O", "O", "O", "O", "Zn", "Zn", "Zn", "Zn", "O", "O", "O", "O", "O", "O", "O", "O", "Ga", "Ga", "Ga", "Ga", "Ga", "Ga", "Ga", "Ga", "O", "O", "O", "O", "O", "O", "O", "O", "Zn", "Zn", "Zn", "Zn", "O", "O", "O", "O", "O", "O", "O", "O", "Ga", "Ga", "Ga", "Ga", "Ga", "Ga", "Ga", "Ga", "O", "O", "O", "O", "O", "O", "O", "O", "Zn", "Zn", "Rh", "Rh", "Rh", "Rh", "Rh", "Rh", "Rh", "Rh", "Rh", "Rh", "Rh", "Rh", "Rh", "Rh", "Rh", "Rh", "Rh", "Rh", "Rh", "Rh", "Rh", "Rh", "Rh", "Rh", "Rh", "Rh", "Rh", "Rh", "Rh", "Rh", "Rh", "Rh", "Rh", "Rh", "Rh", "Rh", "Rh", "Rh", "Rh", "Rh", "Rh", "Rh", "Rh", "Rh", "Rh", "Rh", "Rh", "Rh", "Rh", "Rh", "Rh", "Rh", "Rh", "Rh", "Rh", "Rh", "Rh", "Rh", "Rh", "Rh", "Rh", "Rh", "Rh", "Rh", "Rh", "Rh", "Rh", "Rh", "Rh", "Rh", "Rh", "Rh", "Rh", "Rh", "Rh", "Rh", "Rh", "Rh", "Rh", "Rh", "Rh", "Rh", "Rh", "Rh", "Rh", "Rh", "Rh", "Rh", "Rh", "Rh", "Rh", "Rh"], "positions_angstrom": [[-8.845, 7.26, 5.5], [-2.971, 1.386, 5.5], [-0.075, 11.529, 5.812], [-5.949, 5.655, 5.812], [-11.687, 5.662, 5.837], [-5.813, 11.536, 5.837], [-11.698, 8.982, 5.816], [-5.825, 3.109, 5.816], [-0.064, 3.116, 5.792], [-5.938, 8.99, 5.792], [-7.298, 4.307, 5.978], [-1.425, 10.181, 5.978], [-1.386, 4.456, 6.042], [-7.26, 10.33, 6.042], [-10.335, 4.307, 5.982], [-4.461, 10.18, 5.982], [-4.499, 4.455, 6.044], [-10.373, 10.328, 6.044], [-8.822, 5.505, 5.52], [-2.948, 11.378, 5.52], [-2.939, 5.584, 6.001], [-8.812, 11.458, 6.001], [-8.811, 3.104, 6.032], [-2.938, 8.978, 6.032], [-2.947, 3.091, 5.965], [-8.821, 8.965, 5.965], [-0.017, 7.323, 6.826], [-5.89, 1.45, 6.826], [-0.024, 1.449, 6.78], [-5.898, 7.323, 6.78], [-10.124, 4.416, 7.949], [-4.25, 10.29, 7.949], [-4.261, 4.379, 7.982], [-10.135, 10.252, 7.982], [-7.507, 4.427, 7.955], [-1.633, 10.301, 7.955], [-1.622, 4.367, 7.987], [-7.496, 10.241, 7.987], [-8.805, 2.901, 7.93], [-2.932, 8.774, 7.93], [-2.947, 2.924, 8.084], [-8.82, 8.798, 8.084], [-2.933, 5.865, 7.937], [-8.807, 11.738, 7.937], [-8.821, 5.813, 8.22], [-2.947, 11.686, 8.22], [-1.61, 7.318, 8.068], [-7.484, 1.445, 8.068], [-7.514, 7.297, 8.084], [-1.64, 1.424, 8.084], [-4.289, 7.318, 7.998], [-10.163, 1.445, 7.998], [-10.119, 7.296, 8.074], [-4.246, 1.422, 8.074], [0.0, 10.279, 9.057], [-5.874, 4.405, 9.057], [0.0, 4.405, 9.057], [-5.874, 10.279, 9.057], [-2.948, 8.664, 9.942], [-8.844, 2.797, 9.96], [-8.804, 8.648, 10.067], [-2.958, 2.785, 10.035], [-2.954, 5.993, 9.955], [-8.815, 0.125, 9.969], [-8.833, 6.006, 10.13], [-2.948, 0.138, 10.1], [-10.32, 1.464, 9.956], [-4.44, 7.316, 9.968], [-10.279, 7.338, 10.188], [-4.417, 1.478, 10.12], [-1.457, 7.334, 10.006], [-7.344, 1.452, 10.001], [-1.484, 1.474, 10.116], [-7.353, 7.345, 10.187], [0.041, 8.663, 10.175], [-5.87, 2.784, 10.157], [-11.805, 2.813, 10.167], [-5.894, 8.672, 10.186], [0.021, 5.995, 10.205], [-5.835, 0.122, 10.169], [-11.788, 0.149, 10.141], [-5.932, 5.997, 10.199], [-8.885, 4.347, 11.239], [-2.862, 10.218, 11.164], [-3.012, 4.422, 11.159], [-8.752, 10.288, 11.198], [-1.333, 7.37, 11.943], [-7.18, 1.423, 11.944], [-1.346, 1.457, 12.107], [-7.137, 7.362, 12.226], [-10.487, 1.494, 11.915], [-4.547, 7.298, 11.926], [-10.488, 7.326, 12.23], [-4.559, 1.465, 12.115], [-11.806, 5.866, 12.192], [-5.826, 11.706, 12.134], [0.011, 11.704, 12.126], [-5.914, 5.805, 12.204], [-11.7, 8.871, 12.176], [-5.919, 2.955, 12.149], [-0.07, 2.959, 12.152], [-5.818, 8.807, 12.181], [-10.547, 4.385, 12.354], [-4.468, 10.277, 12.304], [-10.386, 10.323, 12.243], [-4.596, 4.341, 12.31], [-1.262, 10.289, 12.244], [-7.238, 4.356, 12.255], [-1.407, 4.404, 12.316], [-7.081, 10.28, 12.328], [-2.947, 7.388, 12.896], [-8.853, 1.405, 12.811], [-8.434, 5.082, 14.696], [-10.036, 7.161, 14.503], [-12.619, 6.644, 14.738], [-15.168, 5.993, 14.856], [-5.915, 5.563, 14.81], [-9.064, 9.681, 14.728], [-11.616, 9.179, 14.794], [-14.118, 8.747, 14.858], [-16.648, 8.133, 14.706], [-7.475, 7.591, 14.472], [-10.581, 11.756, 14.713], [-13.206, 11.288, 14.721], [-15.729, 10.622, 14.354], [-6.53, 10.152, 14.623], [-9.554, 14.308, 14.846], [-12.232, 13.752, 14.762], [-14.68, 13.151, 13.616], [-17.068, 12.758, 14.745], [-7.98, 12.211, 14.86], [-10.959, 4.628, 14.607], [-13.512, 4.161, 14.432], [-16.064, 15.268, 14.574], [-6.952, 14.749, 14.719], [-7.077, 4.57, 16.95], [-8.613, 6.618, 16.784], [-11.168, 6.101, 16.852], [-13.715, 5.578, 16.93], [-16.273, 5.047, 16.982], [-7.602, 9.138, 16.851], [-10.147, 8.647, 16.907], [-12.688, 8.159, 16.96], [-15.245, 7.631, 16.946], [-6.055, 7.114, 16.9], [-9.118, 11.196, 16.95], [-11.677, 10.718, 16.922], [-14.24, 10.216, 16.958], [-16.795, 9.673, 16.825], [-8.096, 13.768, 16.953], [-10.684, 13.231, 16.915], [-13.251, 12.722, 16.943], [-15.751, 12.219, 16.865], [-6.538, 11.726, 16.928], [-9.616, 4.093, 16.935], [-12.18, 15.303, 16.86], [-14.712, 14.774, 16.755], [-17.26, 14.288, 16.88], [-5.66, 4.057, 19.083], [-7.192, 6.1, 19.083], [-9.746, 5.589, 19.083], [-12.299, 5.078, 19.083], [-14.853, 4.568, 19.083], [-6.17, 8.654, 19.083], [-8.724, 8.143, 19.083], [-11.278, 7.632, 19.083], [-13.832, 7.121, 19.083], [-16.385, 6.61, 19.083], [-7.703, 10.696, 19.083], [-10.256, 10.186, 19.083], [-12.81, 9.675, 19.083], [-15.364, 9.164, 19.083], [-6.681, 13.25, 19.083], [-9.235, 12.74, 19.083], [-11.789, 12.229, 19.083], [-14.342, 11.718, 19.083], [-16.896, 11.207, 19.083], [-8.213, 15.293, 19.083], [-10.767, 14.782, 19.083], [-13.321, 14.272, 19.083], [-15.875, 13.761, 19.083], [-8.384, 5.078, 21.27], [-9.916, 7.121, 21.27], [-12.47, 6.61, 21.27], [-15.023, 6.1, 21.27], [-5.83, 5.589, 21.27], [-8.894, 9.675, 21.27], [-11.448, 9.164, 21.27], [-14.002, 8.654, 21.27], [-16.556, 8.143, 21.27], [-7.362, 7.632, 21.27], [-10.427, 11.718, 21.27], [-12.98, 11.207, 21.27], [-15.534, 10.696, 21.27], [-6.341, 10.186, 21.27], [-9.405, 14.272, 21.27], [-11.959, 13.761, 21.27], [-14.513, 13.25, 21.27], [-17.066, 12.74, 21.27], [-7.873, 12.229, 21.27], [-10.937, 4.568, 21.27], [-13.491, 4.057, 21.27], [-16.045, 15.293, 21.27], [-6.851, 14.782, 21.27]]}, "notes_on_the_results": {"warnings": ["The first layer has been pulled out of shape. For 1 of its 23 Rh, the nearest atom of the film's other layers is 3.53 Å away, against 2.63 Å as it was laid. Parting the film just behind that layer wasn't calculated.", "The ceramic's top, from which the height is taken, is at its highest Zn, and 0.29 Å above the bare face's. Of the atoms in its outer 1 Å, 2 of 2 Zn have risen by 0.20 to 0.29 Å, 2 of 16 O have risen by 0.12 to 0.15 Å, 2 of 8 Ga have risen by 0.11 to 0.13 Å and 4 of 16 O have sunk by 0.20 to 0.68 Å. The rest have kept their heights within 0.1 Å."]}, "run_times": ["search of a film's placings with PET-MAD (204 atoms): 212 s on 16 vCPUs (AMD EPYC).", "r²SCAN+rVV10 relaxation of a slab, 5 runs (92 to 204 atoms): 66 to 953 s each on 16 vCPUs (AMD EPYC, Intel Xeon).", "r²SCAN+rVV10 levels of a slab (204 atoms): 191 s on 16 vCPUs (AMD EPYC)."]}